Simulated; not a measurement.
{"formula": "GeIrS4", "space_group": "C2/m", "property": "optical response and colour of a metal", "method": {"name": "r²SCAN+rVV10", "program": "dft", "known_error": "In our tests on 21 metals, its reflectance near 633 nm missed the measured one by 4 percentage points in the median, but by 19 to 28 in copper, TiN and AuAl₂, and in an earlier test by 38 in VN."}, "notes": ["The spectrum is that of independent particles, without local fields or spin–orbit coupling. The free electrons' damping isn't calculated, but taken as 0.1 eV. The transitions between bands are smeared by 0.1 eV, and their lifetimes, which would smooth peaks and dips, are left out.", "A reflectance is a flat surface's at normal incidence, and the colour is that of its mirror reflection in daylight. They and ε are means over polarisations. The film is free-standing and has that mean ε, and the sunlight is AM1.5G. The sphere is far smaller than the wavelength, and a value for a range is a mean over photon energy.", "Local fields would change ε most for light polarised perpendicular to its layers.", "The lowest plasmon is taken as the first energy at which ε₁ rises through zero with an ε₂ under 2, or under 5 if that zero is sharp. The strongest peak of energy loss can lie far higher."], "values": {"unscreened_plasma_energy_of_free_electrons_eV": 2.67, "least_unscreened_plasma_energy_over_polarisations_eV": 1.67, "polarisation_of_plasmon_and_onset": "in the direction in which the crystal conducts best", "lowest_plasmon_eV": 1.22, "interband_onset_eV": null, "width_of_clear_window_above_plasmon_eV": 0.0, "reflectance_percent": {"450 nm": 33, "550 nm": 29, "633 nm": 23, "650 nm": 23}, "permittivity_at_633_nm": {"ε1": 8.2, "ε2": 1.5}, "interband_ε2": {"0.5 eV": 18, "0.75 eV": 10, "1 eV": 6.5, "1.25 eV": 3.1, "1.5 eV": 1.7, "2 eV": 1.3, "3 eV": 8.9, "5 eV": 8.1}, "colour_CIELAB": {"L*": 60, "a*": -4, "b*": -7, "C*": 8}, "sunlight_absorbed_by_an_opaque_piece_percent": 68, "daylight_through_a_10_nm_film_percent": 64, "width_of_hyperbolic_range_eV": 0.0, "absorption_of_a_small_sphere_in_water_um2_per_um3": {"400 to 700 nm": 4.6, "700 to 1350 nm": 11}, "mean_interband_ε2_from_800_to_2500_nm": 7.2}, "structure": {"cell": {"a": 10.895, "b": 3.5, "c": 6.034, "beta": 99.09}, "sites": [["Ge", "2a", 0, 0, 0], ["Ir", "2d", 0, 0.5, 0.5], ["S", "4i", 0.1161, 0, 0.3694], ["S", "4i", 0.3788, 0, 0.1446]], "relaxed_in": "r²SCAN+rVV10", "starting_structure": "a calculated one from the Alexandria database"}, "ground_state": {"method": "r²SCAN+rVV10", "program": "dft", "energy_above_hull_meV_per_atom": 90, "magnetic_order": "none"}, "notes_on_the_results": {"notes": ["The free electrons' plasma energy is 2.67 eV (3.2 along b, 2.9 at 26° from c and 1.7 at 35° from a). The plasmon is given for light polarised in the direction in which the crystal conducts best. With the transitions between bands, the lowest plasmon lies at 1.22 eV, where that polarisation's ε₁ rises through zero and ε₂, with the free electrons' part, is 2.3. With such a loss a zero counts only if its width is under a fifth of its energy, and this one's width is 0.21 eV, which depends on the assumed damping.", "Up to 8 eV, the mean ε₂ of the transitions between bands has local peaks of 12 at 3.9 eV and 9.6 at 5.8 eV. For light polarised in the direction in which the crystal conducts best, the ε₂ of the transitions between bands is already over 1 at 0.3 eV, the lowest energy that is looked at, so no onset is given. It is over 1 at the plasmon, so no clear window, in which it would stay under 1, opens there.", "At 633 nm, by axis, ε is 5.5 + 1.7i along a, 8.5 + 1.7i along b and 11 + 1.0i perpendicular to the ab plane. Depending on the polarisation, the reflectance runs from 17 to 28%, a contrast of 11 points.", "Between 0.5 and 5 eV, a small sphere of it in water absorbs with its most prominent peak at 1.12 eV, where its cross-section for each volume is 21 μm² per μm³ and ε is −2.4 + 3.2i for the polarisation that absorbs most. By 5 eV that cross-section has risen further, to 33. The sphere's plasmon needs ε₁ near −3.5 and a small ε₂.", "From 6.70 eV to 7.89 eV, ε₁ is negative for one polarisation and positive for another, and that is the widest of several such stretches. But to count as hyperbolic it has to be larger in size than ε₂ in both, and no such range is 0.05 eV wide. Within that stretch it comes nearest at 7.46 eV, where ε is −2.4 + 8.2i along b and 2.6 + 8.9i at 33° from a."]}, "run_times": {"this_property": ["r²SCAN+rVV10 single point with independent-particle optics (6 atoms, 600 k-points, 300-point k-mesh for the optics, 67 bands, k·p interpolation between the k-points): 30 s on 4 vCPUs (AMD EPYC)."]}}